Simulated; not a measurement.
{"subject": "Segregation of F to the coincidence interface of Cu(111) with C-terminated 3C-SiC(-1-1-1)", "series": ["Guests at the coincidence interface of Cu(111) with C-terminated 3C-SiC(-1-1-1), in which the guest changes", "F at the interfaces of Cu (fcc), in which the other material or the faces that meet changes"], "method": "Plane-wave PAW r²SCAN, at a cutoff of 570 eV, with no spin–orbit coupling, zero-point energy or entropy. The periodic cell has 163 sites and one guest for every 0.72 nm² of the interface, 9.1 Å from its images. Its size is fixed, and its second interface, whose atoms are held, is 14.4 Å away across the Cu. The learned potential PET-MAD proposed forms at the interface from 68 starts. r²SCAN relaxed 8 of those forms, mostly the likeliest to be lowest. The perfect crystal, in a cell of 108 sites, was searched likewise. The starts had the guest both on sites and in holes, and an atom that it replaces goes to the perfect crystal. A guest beside a vacancy wasn't tried, and a large one may lie lower there. Nor was it tried on the sites of the SiC or inside that, where it may lie lower. Relaxations ran to 0.015 eV/Å, looser than the program's default, on 6 k-points with a Gaussian smearing of 0.25 eV. Each energy is a single point on 34 k-points, at a smearing of 0.15 eV, with a search for lower electronic states, extrapolated to no smearing. In those the program solves a few k-points and interpolates to the rest, which isn't its default, and the search's trials take a coarser mesh. The other cells' meshes are about as dense. The other methods are such single points on r²SCAN's lowest structures, scaled to their own volume of Cu: PBEsol (510 eV, lengths × 0.9964) and RPBE (510 eV, lengths × 1.0269). Neighbours are an element's atoms up to 1.25 times as far as its nearest. A segregation energy is a form's energy less that of the guest's lowest form in the perfect crystal, so a negative one means that the interface binds it. Whether the guest would dissolve or precipitate isn't tested.", "known_errors": "In our tests on 6 cases at interfaces, twice the area moved the lowest segregation energy by 0.04 eV on average (8% of the mean size, and at most 0.11 eV), and the change in the work of separation by 0.07 eV on average (8% of the mean size, and at most 0.18 eV). Harder searches on other potentials found a form over 0.05 eV lower, in the bulk or at the interface, in none of 20 random cases, and on the faces in 4 of 20. None of those tests had a compound wire or SiO2. ", "lab_check": "Too few measurements could be compared to pass or fail our segregation energies at interfaces. Against the only one, a loosely measured enthalpy at Al's interface with Al₂O₃, r²SCAN bound the guest too weakly, by 57% of the measured size.", "clean_interface": {"method": "r²SCAN", "surface_cells_of_wire_and_partner": [13, 9], "angle_between_their_shortest_lattice_vectors_deg": 13.9, "wire_strain_percent": 0, "partner_principal_strains_percent": [-1.4, -1.4], "wire_thickness_A": 14.4, "partner_thickness_A": 10.3, "wire_atoms_in_a_full_layer": 13, "wire_atoms_added_at_the_interface": 0, "wires_outer_layers": [{"atoms": 13, "spacing_from_the_partners_first_layer_A": 1.86}], "pairs_across_the_interface": {"Cu-C": {"shortest_A": 1.98, "within_2.5_A": {"pairs_per_nm2": 26.4, "mean_A": 2.25}}, "Cu-Si": {"shortest_A": 2.51, "within_2.92_A": {"pairs_per_nm2": 16.7, "mean_A": 2.69}}}, "work_of_separation_J_m2": 3.07, "work_of_parting_one_layer_within_the_wire_J_m2": 3.39, "found_by": "learned potentials' searches over translations and the number of the wire's atoms, with the lowest forms relaxed in r²SCAN. The orientation and termination were chosen, and the interface was kept sharp."}, "in_the_perfect_crystal": [{"form": "in place of Cu", "r²SCAN": {"site_without_the_guest": {"neighbours": "12 Cu at a mean 2.53 Å", "Voronoi_volume_A3": 11.4}, "guest_off_that_site_A": 0.41, "guest_to_neighbours_A": {"Cu": [2.27, 2.3, 2.31, 2.34, 2.56, 2.56, 2.62, 2.62, 2.81, 2.83, 2.84]}, "guest_Voronoi_volume_A3": 11.7, "largest_move_of_the_host_A": 0.05, "guest_Bader_charge_e": -0.75}}, {"form": "interstitial", "r²SCAN": {"nearest_site_of_the_clean_cell_A": 1.54, "guest_to_neighbours_A": {"Cu": [1.92, 1.92, 1.93, 1.93]}, "guest_Voronoi_volume_A3": 9.8, "largest_move_of_the_host_A": 0.38, "guest_Bader_charge_e": -0.76, "above_the_lowest_eV": 0.9}}], "at_the_interface": [{"form": "in place of Cu, 1.6 Å from the plane", "such_places_per_nm2": 4.17, "r²SCAN": {"site_without_the_guest": {"neighbours": "2 C at a mean 2.37 Å, 9 Cu at a mean 2.54 Å and 3 Si at a mean 3.01 Å", "Voronoi_volume_A3": 11.4}, "guest_off_that_site_A": 0.76, "guest_to_neighbours_A": {"Cu": [2.09, 2.1, 2.16, 2.49, 2.53]}, "guest_Voronoi_volume_A3": 11.6, "largest_move_of_the_host_A": 0.27, "guest_Bader_charge_e": -0.75, "segregation_energy_eV": -0.59}}, {"form": "in place of Cu, 0.4 Å from the plane (the tightest site)", "such_places_per_nm2": 1.39, "r²SCAN": {"site_without_the_guest": {"neighbours": "1 C at a mean 1.98 Å and 9 Cu at a mean 2.53 Å", "Voronoi_volume_A3": 11.2}, "guest_off_that_site_A": 0.6, "guest_to_neighbours_A": {"C": [1.5]}, "guest_Voronoi_volume_A3": 12.0, "largest_move_of_the_host_A": 0.12, "guest_Bader_charge_e": -0.68, "segregation_energy_eV": -0.51}}, {"form": "in place of Cu, 1.6 Å from the plane", "such_places_per_nm2": 4.17, "r²SCAN": {"site_without_the_guest": {"neighbours": "2 C at a mean 2.39 Å, 9 Cu at a mean 2.53 Å and 1 Si at a mean 2.51 Å", "Voronoi_volume_A3": 11.3}, "guest_off_that_site_A": 0.73, "guest_to_neighbours_A": {"Cu": [2.09, 2.13, 2.14, 2.48, 2.58]}, "guest_Voronoi_volume_A3": 11.4, "largest_move_of_the_host_A": 0.22, "guest_Bader_charge_e": -0.76, "segregation_energy_eV": -0.47}}, {"form": "in place of Cu, 0.4 Å from the plane", "such_places_per_nm2": 4.17, "r²SCAN": {"site_without_the_guest": {"neighbours": "1 C at a mean 2.04 Å and 9 Cu at a mean 2.53 Å", "Voronoi_volume_A3": 11.3}, "guest_off_that_site_A": 0.85, "guest_to_neighbours_A": {"C": [1.51]}, "guest_Voronoi_volume_A3": 11.9, "largest_move_of_the_host_A": 0.38, "guest_Bader_charge_e": -0.68, "segregation_energy_eV": -0.38}}, {"form": "in place of Cu, 1.5 Å from the plane", "such_places_per_nm2": 4.17, "r²SCAN": {"site_without_the_guest": {"neighbours": "1 C at a mean 2.04 Å, 9 Cu at a mean 2.53 Å and 2 Si at a mean 2.98 Å", "Voronoi_volume_A3": 11.3}, "guest_off_that_site_A": 0.85, "guest_to_neighbours_A": {"Cu": [2.07, 2.11, 2.32, 2.35, 2.43], "C": [2.85, 3.09, 3.2]}, "guest_Voronoi_volume_A3": 11.3, "largest_move_of_the_host_A": 0.41, "guest_Bader_charge_e": -0.76, "segregation_energy_eV": -0.24}}, {"form": "in place of Cu, 3.0 Å from the plane", "such_places_per_nm2": 4.17, "r²SCAN": {"site_without_the_guest": {"neighbours": "12 Cu at a mean 2.54 Å", "Voronoi_volume_A3": 11.5}, "guest_off_that_site_A": 0.54, "guest_to_neighbours_A": {"Cu": [2.19, 2.25, 2.34, 2.54, 2.54, 2.6, 2.63, 2.66, 2.69]}, "guest_Voronoi_volume_A3": 11.9, "largest_move_of_the_host_A": 0.24, "guest_Bader_charge_e": -0.75, "segregation_energy_eV": -0.06}}, {"form": "in place of Cu, 2.6 Å from the plane (the roomiest site)", "such_places_per_nm2": 4.17, "r²SCAN": {"site_without_the_guest": {"neighbours": "12 Cu at a mean 2.53 Å", "Voronoi_volume_A3": 11.5}, "guest_off_that_site_A": 0.65, "guest_to_neighbours_A": {"Cu": [2.11, 2.19, 2.22, 2.46, 2.56, 2.6]}, "guest_Voronoi_volume_A3": 11.8, "largest_move_of_the_host_A": 0.28, "guest_Bader_charge_e": -0.76, "segregation_energy_eV": 0.0}}], "lowest_form": {"segregation_energy_eV": {"r²SCAN": -0.59, "PBEsol": -0.52, "RPBE": -0.54}, "agreement": "The methods agree on the sign. In r²SCAN, PBEsol and RPBE the interface binds the guest. They span 0.07 eV, or 12% of the largest."}, "cohesion": {"method": "The cell is parted between its two materials by 13 Å of vacuum, with a dipole correction, and relaxed. The change in the work of separation is the guest's energy on the faces less that in its lowest form at the interface (Rice and Wang's measure), so a positive one strengthens it and a negative one embrittles it. This is ideal brittle parting, with no plasticity, and it matters only as far as the guest gathers there. r²SCAN relaxed 4 of the potential's forms on the faces. The two materials stay joined at the cell's second interface.", "lab_check": "This sort missed its lab check, of the sign of a guest's effect on adhesion. With the guest in the lowest form that counted on either face, r²SCAN (in some cases r²SCAN+rVV10) had the right sign in 12 of 13 cases where it lowers a measured adhesion, and in 6 of 11 where it raises one (3 of 11 before we found values on oxides' faces unsound, and stopped counting them). With the guest kept on the wire's face those were 9 of 13 and 9 of 11. Most of the measurements are loose, and a bare face can be far more reactive than a real one.", "doubts": ["Some of these results are doubtful; see the notes after them."], "with_the_guest_on_the_face_of_the_wire": {"form": "added, 1.4 Å beyond the outermost plane of the face of Cu", "r²SCAN": {"guest_to_neighbours_A": {"Cu": [2.05, 2.05, 2.06]}, "largest_move_of_the_host_A": 0.11, "guest_Bader_charge_e": -0.72, "change_in_work_function_eV": 0.19, "segregation_energy_eV": -2.43}, "change_in_work_of_separation_eV_per_guest": {"r²SCAN": -1.84, "PBEsol": -1.97, "RPBE": -1.69}, "at_this_coverage": {"r²SCAN": {"J_m2": -0.41, "percent_of_the_clean_work": -13.3}}, "agreement": "The methods agree on the sign. In r²SCAN, PBEsol and RPBE it lowers the work of this parting, which isn't the easiest. They span 0.28 eV, or 14% of the largest."}, "with_the_guest_on_the_face_of_the_other_material": {"form": "added, 1.6 Å beyond the outermost plane of the face of SiC", "r²SCAN": {"guest_to_neighbours_A": {"C": [1.44]}, "largest_move_of_the_host_A": 0.13, "guest_Bader_charge_e": -0.63, "change_in_work_function_eV": 0.35, "segregation_energy_eV": -2.47}, "change_in_work_of_separation_eV_per_guest": {"r²SCAN": -1.88, "PBEsol": -2.47, "RPBE": -2.03}, "at_this_coverage": {"r²SCAN": {"J_m2": -0.42, "percent_of_the_clean_work": -13.6}}, "agreement": "The methods agree on the sign. In r²SCAN, PBEsol and RPBE it lowers the work of separation of the interface. They span 0.59 eV, or 24% of the largest."}, "notes_on_the_results": {"doubts": ["In r²SCAN, PBEsol and RPBE, on the faces, the cell without the guest is magnetic, and the guest can change its moments."]}}, "structure": {"about": "The lowest form at the interface, relaxed in r²SCAN, in Å, from the guest outwards. The interface is normal to z.", "cell": [[8.849, 2.189, 0.0], [-6.32, 6.568, 0.0], [0.0, 0.0, 24.694]], "atoms": "F 0.00 0.00 0.00; Cu 1.25 0.81 -1.46; Cu -0.04 -1.49 -1.48; Cu -1.40 0.77 -1.44; Cu -1.30 -2.03 0.62; Cu 2.45 -0.07 0.63; Cu -1.27 2.18 0.70; Cu 1.19 2.26 0.78; Cu 1.33 -2.23 0.71; Cu -2.70 0.02 0.66; C -0.24 1.63 2.46; C -1.12 -1.34 2.50; C 1.86 -0.64 2.48; Cu 2.49 -1.45 -1.43; Cu -0.08 2.97 -1.40; Cu -2.62 -1.43 -1.44; Si -1.49 0.38 3.04; Si 1.42 1.07 3.06; Si 0.57 -1.82 3.08; Cu 1.18 -0.68 -3.50; Cu -0.11 1.50 -3.48; Cu -1.36 -0.69 -3.50; Cu 3.71 0.75 -1.44; Cu 1.22 -3.62 -1.41; Cu -1.34 -3.59 -1.43; Cu 2.42 2.98 -1.40; C -3.21 0.86 2.48; Cu -2.59 2.92 -1.41; Cu -3.90 0.74 -1.42; C 2.69 2.31 2.49; C 1.02 -3.54 2.47; Cu -3.84 2.14 0.67; Cu 3.82 -2.25 0.62; Cu 2.42 1.52 -3.49; Cu -0.09 -2.88 -3.50; Si -0.66 3.30 3.13; Cu -2.64 1.49 -3.48; Si -2.36 -2.55 3.13; Si 3.54 -1.10 3.12; Cu 4.96 0.02 0.59; Cu 2.43 -2.88 -3.49; Cu 3.70 -0.69 -3.51; Cu 1.15 3.70 -3.48; C -1.51 0.37 4.98; Cu -2.63 -2.87 -3.51; Cu -1.37 3.69 -3.49; Cu -3.90 -0.69 -3.51; Cu -5.25 0.01 0.62; C 1.44 1.09 4.99; C 0.60 -1.83 5.00; Cu 4.99 -1.43 -1.44; Si -3.61 2.56 3.12; C 4.80 0.12 2.57; Si -4.47 -0.37 3.10; C 3.98 -2.80 2.55; Cu -0.12 0.06 -5.55; Si 0.17 -0.13 5.61; C -0.66 3.29 5.03; Cu 1.14 -2.13 -5.56; Cu 2.40 0.07 -5.56; Cu 1.12 2.25 -5.55; C -2.35 -2.56 5.03; Cu -1.40 -2.13 -5.56; Cu -1.40 2.24 -5.55; Cu -2.66 0.05 -5.56; C 3.55 -1.10 5.03; Si -1.92 2.06 5.63; Si -2.77 -0.85 5.62; Si 1.02 2.79 5.63; Cu -5.17 1.50 -3.49; Si -0.66 -3.05 5.64; Si 3.13 0.60 5.62; Si 2.28 -2.32 5.64; C -3.62 2.55 5.02; Cu 6.35 -2.10 0.62; C -4.46 -0.36 5.01; Cu -6.35 2.31 0.66; Cu 3.66 -2.13 -5.56; Cu -3.92 2.24 -5.55; Cu 4.93 0.06 -5.57; Si -6.57 1.82 3.12; C 0.18 -0.13 7.52; Si -4.88 1.33 5.64; Cu -5.19 0.06 -5.56; C 6.92 -2.05 2.55; Cu 1.11 0.82 -7.61; Cu -0.16 -1.38 -7.61; Cu -1.42 0.80 -7.61; Si 5.23 -1.58 5.65; C -1.92 2.06 7.53; C -2.76 -0.86 7.53; C 1.03 2.78 7.53; Cu 2.37 -1.37 -7.62; C -0.66 -3.06 7.54; C 3.13 0.60 7.53; Cu -0.18 2.99 -7.61; C 2.29 -2.32 7.54; Cu -2.69 -1.39 -7.64; Si -0.24 1.57 8.15; Si -1.08 -1.35 8.15; Si 1.87 -0.61 8.15; C -6.56 1.82 5.02; Cu 1.10 -3.58 -7.60; Cu 3.64 0.81 -7.65; Cu 2.36 3.00 -7.61; Cu -1.44 -3.58 -7.62; Cu 6.18 -2.13 -5.56; Cu -2.69 2.99 -7.61; Cu -3.95 0.79 -7.62; Si -3.18 0.84 8.16; Cu -6.46 2.25 -5.55; Si 2.72 2.30 8.16; Si 1.03 -3.54 8.17; C -4.87 1.33 7.54; Cu 4.89 -1.38 -7.64; C 5.24 -1.59 7.54; Si 4.82 0.11 8.15; Si 3.97 -2.80 8.16; Cu 1.07 -0.62 -9.66; Cu -0.20 1.55 -9.67; Cu -1.45 -0.65 -9.69; Cu -0.20 -2.84 -9.65; Cu 2.34 1.57 -9.68; Cu -2.71 1.54 -9.67; C -0.23 1.57 10.05; C -1.08 -1.36 10.05; C 1.87 -0.61 10.06; Cu 2.33 -2.82 -9.66; Cu 3.59 -0.62 -9.72; Cu 1.05 3.73 -9.66; Cu -2.74 -2.84 -9.72; Cu -3.97 -0.65 -9.73; C -3.16 0.84 10.06; C 2.73 2.30 10.05; C 1.04 -3.54 10.06; Si -1.48 0.34 10.73; Si 1.46 1.09 10.73; Si 0.61 -1.84 10.72; Si 6.93 -2.08 8.16; Cu -5.24 1.55 -9.66; C 4.83 0.11 10.05; C 3.98 -2.80 10.05; Cu 4.85 -2.83 -9.68; Si -0.66 3.26 10.73; Si -2.34 -2.59 10.70; Si 3.55 -1.10 10.70; Si -4.42 -0.37 10.70; Si -3.59 2.55 10.72; Cu -0.26 0.10 -11.78; Cu 0.98 -2.07 -11.68; Cu 2.28 0.13 -11.81; Cu 1.06 2.27 -11.78; Cu -1.51 -2.14 -11.77; Cu -1.48 2.33 -11.78; Cu -2.72 0.12 -11.81; C 6.93 -2.10 10.06; Cu 3.53 -2.03 -11.77; Cu -3.98 2.34 -11.68; Si -6.54 1.80 10.72; Cu -5.22 0.12 -11.77; Cu 4.83 0.11 -11.95; Cu 6.09 -2.12 -11.81; Cu -6.53 2.24 -11.68"}, "run_times": ["relaxations with the learned potential PET-MAD, which propose the guest's sites, 4 runs (108 to 163 atoms): 140 to 343 s each on 16 vCPUs (AMD EPYC, Intel Xeon).", "r²SCAN relaxation, 5 runs (108 to 109 atoms): 110 to 409 s each on 8 vCPUs (AMD EPYC).", "r²SCAN single point, with a search for lower electronic states, in the DFT code, 13 runs (108 to 164 atoms): 37 to 126 s each on one H100.", "r²SCAN single point, with a search for lower electronic states, in the DFT code (109 atoms): 39 s on one H200.", "PBEsol stresses of the perfect crystal, for its lattice, in the DFT code (1 atoms): 4 s on 16 vCPUs (AMD EPYC).", "PBEsol single point, with a search for lower electronic states, in the DFT code, 8 runs (108 to 164 atoms): 25 to 88 s each on one H100.", "RPBE stresses of the perfect crystal, for its lattice, in the DFT code (1 atoms): 5 s on 16 vCPUs (AMD EPYC).", "RPBE single point, with a search for lower electronic states, in the DFT code, 8 runs (108 to 164 atoms): 25 to 97 s each on one H100.", "r²SCAN relaxation, 10 runs (163 to 164 atoms): 144 to 857 s each on 16 vCPUs (AMD EPYC, AMD EPYC 9755, Intel Xeon, Intel Xeon 6975P-C).", "r²SCAN single point, with a search for lower electronic states, in the DFT code (163 atoms): 979 s on 16 vCPUs (AMD EPYC).", "r²SCAN relaxation, 7 runs (163 to 164 atoms): 21 to 41 s each on one H100."]}